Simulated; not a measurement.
{"formula": "TiW", "space_group": "P2_1/m", "property": "surface energy and work function", "of": {"face": "(1 0 0)", "termination": "Ti, with W at 0.48 Å, Ti at 0.98 Å and W at 1.51 Å beneath it as cut"}, "method": {"name": "r²SCAN on a slab", "program": "our DFT code", "known_error": "In our r²SCAN tests on four faces of Fe and Ni, work functions were 0.25 to 1.0 eV too low, and Fe's mean surface energy matched measurement; other magnets' are untested."}, "notes": ["The slab was started in the crystal's magnetic order, and no other was tried at the face.", "The surface stress is rough: in our test on one face of a metal, it went from 0.8 to 1.9 N/m with the mesh and the thickness.", "The moments are sizes, for each element's outermost atoms, however deep those lie. Each is within a sphere whose radius is about 0.4 of its atom's shortest bond, so a change in that bond at the face changes the value by that alone.", "The slab is bare and stoichiometric. A learned potential (PET-OMat) chose its cut and starting positions, from which r²SCAN relaxed it. A reconstruction may have been missed, and no other thickness was tried.", "The values leave out spin–orbit coupling.", "The remaining notes are on the crystal's structure and ground state.", "r²SCAN can give a metal moments that are too large, or that the real one lacks, and can choose the wrong order."], "structure": {"cell": {"a": 6.355, "b": 4.496, "c": 6.967, "beta": 103.06}, "sites": [["Ti", "2e", 0.0347, 0.25, 0.1675], ["Ti", "2e", 0.5488, 0.25, 0.1689], ["Ti", "2e", 0.7066, 0.25, 0.8269], ["W", "2e", 0.2067, 0.25, 0.8255], ["W", "2e", 0.373, 0.25, 0.5013], ["W", "2e", 0.8783, 0.25, 0.5069]], "relaxed_in": "r²SCAN", "starting_structure": "a calculated one from the Open Quantum Materials Database", "slab": {"atoms": 48, "thickness_A": 12.4, "surface_cell": {"a": 4.5, "b": 13.93, "gamma": 90.0}}}, "values": {"surface_energy_J_per_m2": 2.64, "work_function_eV": 3.62, "tensile_surface_stress_averaged_over_directions_N_per_m": 2.7, "outer_atoms_move_out_from_slab_middle_A": {"Ti": -0.09}, "moment_within_spheres_of_topmost_atoms_μB": {"Ti": 0.45}, "their_moment_within_spheres_in_the_crystal_μB": {"Ti": 0.24}}, "ground_state": {"method": "r²SCAN", "program": "our DFT code", "energy_above_hull_meV_per_atom": 68, "magnetic_order": "antiferromagnetic"}, "repeats": [{"of": "a slab", "report": ["VASP gave no result for this slab. A run needed more time or memory than it was given."]}], "notes_on_the_results": {"notes": ["The cut breaks 25.5 Ti–Ti (2.78 to 3.27 Å), 25.5 Ti–W (2.73 to 3.18 Å) and 12.8 W–W (2.77 to 3.20 Å) bonds per nm², for the two new faces together.", "The remaining notes are on the crystal's structure and ground state.", "Another structure of this formula, one from OQMD in space group Cmmm, lies 22 meV per atom below the crystal."]}, "run_times": {"this_property": ["The learned potential PET-OMat, first guess at the structure, which DFT may not use (24 atoms): 8 s on 4 vCPUs (AMD EPYC).", "The learned potential PET-OMat, screening and relaxations of candidate slabs, 3 runs (at most 96 atoms): from 58 s (1 face) to 2.5 min (14 faces) on 16 vCPUs, summing to 4.8 min.", "Our DFT code, r²SCAN relaxation in a fixed cell, 3 runs (spin-polarised, cell with vacuum): from 95 s (24 atoms, 54 k-points, 6 steps) to 3.9 min (48 atoms, 27 k-points, 6 steps) on 16 vCPUs (AMD EPYC), summing to 9.4 min.", "Our DFT code, r²SCAN single point, 6 runs (spin-polarised): from 79 s (24 atoms, 117 k-points, cell with vacuum) to 2.4 min (24 atoms, 572 k-points) on 16 vCPUs (AMD EPYC), summing to 12 min.", "Together these used 7.1 vCPU-hours.", "These runs were for 3 cuts of its faces together."]}}